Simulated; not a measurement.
{"formula": "LaScO3", "space_group": "Pnma", "property": "vacancy", "of": {"defect": "La vacancy", "charge": 0}, "method": {"name": "r²SCAN supercell, relaxed in a fixed cell", "program": "dft", "known_error": "In 25 pure metals the vacancy's energy was 0.3 eV from the measured one on average and up to 1.1 eV off, and five vacancies other than O's in compounds with a gap were 0.2 to 1.1 eV too low; no alloy or metallic compound was checked, and of magnetic compounds only two oxides, whose O vacancies were 0.3 and 0.9 eV too high."}, "notes": ["It is in a supercell of 80 atoms that repeats every 11.4 Å.", "In the compound the chemical potential of La is at most its element's, and wherever it is lower, the vacancy costs less by as much.", "Only the neutral defect was calculated, though in a crystal with a gap a charged one may cost less.", "The remaining notes are on the crystal's structure and ground state.", "The gap in r²SCAN is typically 20 to 30% too narrow, by our tests."], "caution": "Some of these results are doubtful; see the notes after them.", "values": {"formation_energy_with_its_atom_put_in_its_element_eV": 13.0, "the_same_with_no_atom_moved_eV": 15.12, "element_as": "double hcp La (space group P6_3/mmc)", "change_of_net_moment_muB": 1.0}, "structure": {"cell": {"a": 5.796, "b": 8.097, "c": 5.678}, "sites": [["La", "4c", 0.0438, 0.25, 0.4891], ["Sc", "4a", 0, 0, 0], ["O", "4c", 0.4679, 0.25, 0.598], ["O", "8d", 0.2042, 0.5522, 0.7043]], "relaxed_in": "r²SCAN", "starting_structure": "a measured one from the Crystallography Open Database"}, "ground_state": {"method": "r²SCAN", "program": "dft", "energy_above_hull_meV_per_atom": 0, "magnetic_order": "none"}, "notes_on_the_results": {"notes": ["Relaxing moves the nearest atoms: 6 O by between 0.51 Å inwards and 0.43 Å outwards. That counts only the distance from the site, and the whole move is up to 0.94 Å. The distances that shorten by 0.4 Å or more, to under 3.6 Å, are 2 La–O from 3.38 to 2.78 Å, 1 O–O from 3.20 to 1.34 Å and 4 O–Sc from 4.17 to 3.43 Å.", "The crystal's gap in r²SCAN is 4.50 eV, and the vacancy leaves 1.0 empty states in it, about 0.9 eV above the valence band. Further empty levels lie down to about 0.2 eV under the conduction band.", "Many real oxides, nitrides and halides trap a hole on one or two anions beside a cation's vacancy, and a functional without exact exchange tends to spread it. So such a vacancy's empty levels may lie much deeper in the gap, and nothing here shows that it is a shallow acceptor.", "One La lies 8.1 Å away, about as far as the supercell reaches, yet its bond to one O, which is 6.2 Å from the defect, goes from 2.70 to 2.82 Å. So the distortion may be that of the defect and its copies together, and a lone one's may differ. A learned potential (PET-OMat) gave DFT its first guess. It also pushed the atoms around this vacancy to look for other minima, and the lowest that it reached in that way led DFT to the form that counts. Such a search can miss a still lower one. Four further starting structures for DFT had a new bond between two of the vacancy's anions. Those gave no clearly lower form. Also relaxed: the same site from its first guess, 0.42 eV higher (its largest move is O's 0.29 Å and its shortest new contact is La–O at 2.96 Å); the same site from a starting structure with bonded anions, 0.52 eV higher (its largest move is O's 1.41 Å and its shortest new contact is O–O at 1.34 Å); the same site from a starting structure with bonded anions, 1.04 eV higher (its largest move is O's 1.75 Å and its shortest new contact is O–O at 1.48 Å); the same site from a starting structure with bonded anions, 1.11 eV higher; the same site from a starting structure with bonded anions, 1.14 eV higher."]}, "run_times": {"this_property": ["The learned potential PET-OMat, relaxations of a supercell with a vacancy (79 atoms, 1 defect position): 51 s on 16 vCPUs (Intel Xeon).", "r²SCAN relaxation in a fixed cell, 13 runs (8 k-points): from 39 s (80 atoms, 5 steps) to 3.1 min (79 atoms, spin-polarised, 12 steps) on 16 vCPUs (AMD EPYC), summing to 24 min.", "r²SCAN single point, 15 runs (79 atoms, spin-polarised): from 50 s to 1.9 min (both of those: 8 k-points) on 16 vCPUs (AMD EPYC), summing to 17 min.", "r²SCAN single point, 2 runs (20 atoms): 14 s (32 k-points) and 21 s (64 k-points) on 4 vCPUs (AMD EPYC).", "Together these used 11 vCPU-hours.", "Its runs, timed or not, include those on the perfect crystal, but not any shared ones behind its element's energy."]}}